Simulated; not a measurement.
{"formula": "La2ZrTe5", "space_group": "Pnma", "property": "refractive index and optical absorption", "method": {"name": "r²SCAN+rVV10 by independent particles, moved to HSE06's gap, without excitons, local fields, phonons or spin–orbit coupling", "program": "dft", "known_error": "In our tests on 54 crystals with direct gaps over 1.2 eV, it missed the refractive index measured below the gap by 3% on average, while Abbe numbers were about a quarter too high, and absorption near the edge was often only half the measured."}, "notes": ["If p, d or f levels of Te form a band edge, spin–orbit coupling mixes them, which can brighten a weak or forbidden transition, though not one that parity forbids, and can shrink the spread between polarisations. r²SCAN+rVV10 misplaces the f levels of La, so the transitions from or to them are unreliable.", "The remaining notes are on the crystal's structure and ground state.", "Without spin–orbit coupling, a narrow gap in r²SCAN+rVV10 of a compound of Sb, Te, Hg or Tl can be too wide as well as too narrow.", "With spin–orbit coupling a gap in r²SCAN+rVV10 is usually too narrow, so it needn't be nearer the real one than the gap without."], "caution": "Some of these results are doubtful; see the notes after them.", "values": {"refractive_index_at_long_wavelengths": 3.5, "electronic_permittivity": 12.3, "refractive_index_at_589_nm": 4.09, "refractive_index_at_589_nm_by_polarisation": {"along a": 4.34, "along b": 3.81, "along c": 4.12}, "birefringence_at_long_wavelengths": 0.202, "birefringence_at_589_nm": 0.526, "abbe_number": null, "onset_of_direct_absorption_at_1_per_μm_eV": 1.22, "onset_above_band_gap_eV": 0.37, "onset_of_direct_absorption_at_10_per_μm_eV": 1.84, "direct_absorption_at_589_nm_per_μm": 20, "efficiency_of_an_ideal_solar_cell_0.5_μm_thick_by_direct_absorption_percent": 21.4}, "structure": {"cell": {"a": 12.995, "b": 9.121, "c": 8.312}, "sites": [["La", "8d", 0.1748, 0.0032, 0.0485], ["Zr", "4c", 0.4916, 0.25, 0.0789], ["Te", "4c", 0.2096, 0.25, 0.3327], ["Te", "4c", 0.3134, 0.25, 0.8494], ["Te", "4c", 0.4941, 0.25, 0.4462], ["Te", "8d", 0.0788, 0.0388, 0.6727]], "relaxed_in": "r²SCAN+rVV10", "starting_structure": "a guess, made by putting other elements into another crystal's structure, and relaxing or resizing it with learned potentials"}, "ground_state": {"method": "r²SCAN+rVV10", "program": "dft", "energy_above_hull_meV_per_atom": 0, "magnetic_order": "none"}, "notes_on_the_results": {"notes": ["Every transition is moved up by 0.25 eV, which makes the least direct gap 0.85 eV, as in HSE06. That is also its band gap.", "The transition across r²SCAN+rVV10's least direct gap, at Γ, is weak: its Kane energy 2|p|²/m is 0.05 eV, as a mean over polarisations (0.00 along a, 0.00 along b and 0.16 along c). The first transition at that point whose mean Kane energy is 1 eV or more lies 1.25 eV higher.", "Direct absorption that is under 1 per μm, but can still matter in a thick piece, begins at the least direct gap of 0.85 eV.", "Some polarisation reaches 1 per μm at 1.12 eV, and at 1.42 eV all of them do, a spread of 0.30 eV. By axis, it is first reached at 1.42 eV along a, 1.12 eV along b and 1.26 eV along c.", "Up to 8 eV, the mean ε₂, smoothed by 0.1 eV, has a peak of 15 at 3.9 eV.", "Light of 589 nm lies above the direct gap, so the index there is the real part of a complex one, which we haven't tested and which can change fast with the wavelength. The mean index doesn't rise from 656 nm to 486, where it is 4.17 and 4.10, so it has no Abbe number.", "Sunlight (AM1.5G) offers 52.4 mA/cm² above the band gap of 0.85 eV, of which a film 500 nm thick on a mirror, with no reflection at its front, absorbs 41.8. With only the radiative loss of a perfect absorber with that gap, a film's efficiency would be 21.4%.", "Spin–orbit coupling, which is left out, narrows the least direct gap by 0.22 eV, and may move the onsets by as much.", "The onsets share the error of HSE06's gap. In our tests on 27 semiconductors to which it gave under 1 eV, HSE06 missed the measured gap by 0.2 eV on average.", "The remaining notes are on the crystal's structure and ground state.", "The ground state's band edges weren't searched for again with spin–orbit coupling, so its gap with that may be too wide."]}, "run_times": {"this_property": ["HSE06 single point with band energies (32 atoms, 8 k-points, bands at 4 k-points): 53 s on 32 vCPUs (Intel Xeon).", "r²SCAN+rVV10 single point with independent-particle optics (32 atoms, 36 k-points, 18-point k-mesh for the optics, 515 bands, k·p interpolation between the k-points): 2.4 min on 16 vCPUs (AMD EPYC).", "r²SCAN+rVV10 single point with independent-particle optics (32 atoms, 36 k-points, 1 k-point for the optics, 167 empty bands): 58 s on 16 vCPUs (AMD EPYC).", "Together these used 83 vCPU-minutes."]}}